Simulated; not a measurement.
{"material": "amorphous Zr₀.₇Si₀.₃O₁.₇₁N₀.₁₉ on GaN", "family": "amorphous insulators on GaN and silicon carbide", "design": {"channel": "GaN", "host": "Zr", "guest": "Si", "share": 0.3, "nitrogen": 0.1}, "what": "one cell of amorphous Zr₀.₇Si₀.₃O₁.₇₁N₀.₁₉", "formula": "Zr25N6O63Si11", "method": "Quenched from the melt with the learned potential PET-MAD, which also gave the vibrations, and relaxed with its cell in r²SCAN (our DFT code). The gap with vibrations is from one snapshot, so its difference from the gap at rest is noisy. A gap is at Γ. It passes over one filled level for every 20 anions, and up to as many empty ones that are spread over fewer than ten atoms. The optical permittivity is from r²SCAN in VASP.", "check_against_measurements": {"summary": "Barriers for holes were compared with 18 photoemission values from three groups, mostly of simple oxides on GaN. A change of insulator within one group's values was 0.63 eV off, against 1.03 eV for predicting no change, but among the metal oxides alone it was hardly better than predicting no change. Barriers for electrons failed the same check (1.6 eV off, no better than no change), and oxynitrides, the interface's own dipole and the other properties are unchecked.", "properties": {"barrier for holes": {"bar": "missed, with an error in a change of 0.63 eV, where 0.5 was allowed and predicting no change gives 1.03", "least_change_taken_as_resolved": "0.65 eV"}}, "failed": {"barrier for electrons": "an error in a change of 1.63 eV, against a bar of 0.50 and 1.60 for predicting no change"}}, "known_limit": "Against 12 measured cases on GaN and SiC, ten of this method's conduction edges were within about 0.8 eV, as often high as low. MgO's was about 3 eV too low, and that of an oxide of Al and Ti 1.5 eV too high. So a change in the barrier for electrons between insulators was no better than predicting none.", "caveats": ["By our own rule, a cell is partly crystallised if its cations' strongest Bragg peak is over half a perfect crystal's. Glassy ones have 0.15 to 0.4 of it, and some lie between.", "The hybrid's gaps of these glasses can miss those of real films by about 2 eV either way. Silica's is 9.9 eV against a measured 8.9 (Afanas'ev and Stesmans, 2000), and MgO's barriers on GaN are 2.3 eV for holes and 0.1 for electrons, against a measured 1.2 and 2.8 (Supardan and colleagues, 2019)."], "quench_ps": 13.8, "partly_crystallised": false, "density_g_cm3": 4.21, "optical_permittivity_zz": 3.809, "gap_ev": {"r2scan": 3.658, "hse06": 4.574, "dielectric_dependent_pbe0": 5.442, "dielectric_dependent_pbe0_with_vibrations": 5.265}, "cations": {"Si": {"anions_around": 4.0, "median_bond_angstrom": 1.631}, "Zr": {"anions_around": 6.08, "median_bond_angstrom": 2.114}}, "largest_force_left_ev_angstrom": 0.034, "structure_from_learned_potential": {"lattice_angstrom": [[11.378, 0.0, 0.0], [0.0, 11.378, 0.0], [0.0, 0.0, 11.378]], "sites_fractional": [["Si", 0.1409, 0.8857, 0.0896], ["O", 0.7531, 0.591, 0.483], ["O", 0.4973, 0.3415, 0.8081], ["Si", 0.1618, 0.6105, 0.0316], ["O", 0.4644, 0.8859, 0.2672], ["O", 0.1447, 0.2006, 0.0381], ["O", 0.6654, 0.1433, 0.6044], ["Zr", 0.7621, 0.2845, 0.5465], ["O", 0.6362, 0.9561, 0.4389], ["O", 0.5793, 0.155, 0.9373], ["O", 0.4467, 0.73, 0.0751], ["O", 0.2416, 0.3343, 0.2951], ["O", 0.0431, 0.5371, 0.0071], ["O", 0.034, 0.9259, 0.1831], ["Zr", 0.4321, 0.7412, 0.6444], ["Si", 0.915, 0.8683, 0.63], ["Zr", 0.4754, 0.788, 0.9172], ["O", 0.7692, 0.1141, 0.8342], ["Si", 0.4137, 0.4381, 0.5355], ["Zr", 0.7731, 0.5951, 0.1978], ["O", 0.0353, 0.677, 0.4928], ["Si", 0.8968, 0.1129, 0.7642], ["Zr", 0.0091, 0.8092, 0.3481], ["O", 0.5078, 0.1792, 0.398], ["O", 0.6953, 0.3745, 0.8895], ["O", 0.8996, 0.4156, 0.5548], ["O", 0.3636, 0.2989, 0.9681], ["Zr", 0.6895, 0.0111, 0.9681], ["N", 0.1662, 0.7097, 0.3004], ["O", 0.0196, 0.8009, 0.7019], ["O", 0.6087, 0.9933, 0.1299], ["O", 0.9537, 0.4278, 0.7849], ["Zr", 0.5239, 0.0507, 0.5244], ["Zr", 0.8939, 0.4603, 0.9473], ["O", 0.413, 0.9625, 0.9505], ["Zr", 0.3486, 0.0004, 0.7707], ["O", 0.9998, 0.1236, 0.8621], ["N", 0.2566, 0.5297, 0.1242], ["O", 0.8455, 0.9914, 0.0489], ["Zr", 0.225, 0.5435, 0.3088], ["Si", 0.3055, 0.5875, 0.8019], ["O", 0.3277, 0.756, 0.5036], ["Si", 0.9732, 0.3524, 0.6675], ["Zr", 0.4422, 0.5624, 0.1276], ["Zr", 0.1981, 0.3191, 0.4732], ["Zr", 0.4214, 0.9923, 0.1265], ["O", 0.5876, 0.7184, 0.5434], ["Zr", 0.8293, 0.2853, 0.2064], ["N", 0.8953, 0.2239, 0.6653], ["O", 0.2954, 0.4872, 0.4714], ["Zr", 0.5453, 0.3239, 0.005], ["Zr", 0.3101, 0.8163, 0.3352], ["Zr", 0.3287, 0.2838, 0.7837], ["Zr", 0.9363, 0.5412, 0.4256], ["O", 0.2794, 0.4501, 0.7885], ["O", 0.2194, 0.9536, 0.6284], ["O", 0.7929, 0.5825, 0.0293], ["O", 0.1074, 0.3415, 0.624], ["O", 0.6617, 0.2698, 0.1473], ["O", 0.4778, 0.9173, 0.6442], ["O", 0.8626, 0.4533, 0.275], ["O", 0.7033, 0.6093, 0.7185], ["O", 0.4499, 0.3723, 0.1652], ["N", 0.6581, 0.7189, 0.2738], ["O", 0.6217, 0.4995, 0.2461], ["O", 0.2607, 0.9072, 0.1656], ["O", 0.2395, 0.637, 0.9155], ["O", 0.7985, 0.7885, 0.6174], ["Zr", 0.5868, 0.4997, 0.7892], ["O", 0.1231, 0.7483, 0.0627], ["O", 0.9092, 0.1299, 0.2265], ["O", 0.634, 0.8628, 0.9005], ["O", 0.3568, 0.3155, 0.5858], ["O", 0.1348, 0.974, 0.9788], ["O", 0.9068, 0.6734, 0.2967], ["O", 0.8378, 0.9108, 0.2697], ["O", 0.4732, 0.5312, 0.622], ["O", 0.1798, 0.143, 0.4795], ["O", 0.534, 0.5044, 0.9859], ["O", 0.9613, 0.8937, 0.4979], ["O", 0.3611, 0.9982, 0.4479], ["O", 0.2511, 0.6537, 0.6841], ["O", 0.406, 0.6279, 0.3057], ["Si", 0.1277, 0.1114, 0.9266], ["Zr", 0.1513, 0.7707, 0.5956], ["O", 0.4568, 0.137, 0.7164], ["O", 0.0833, 0.4527, 0.3935], ["O", 0.8947, 0.3287, 0.0539], ["N", 0.4529, 0.6354, 0.8103], ["Zr", 0.6506, 0.8942, 0.2812], ["O", 0.8907, 0.9872, 0.6998], ["Zr", 0.5598, 0.3062, 0.3015], ["Si", 0.2286, 0.0126, 0.4958], ["Zr", 0.6256, 0.2177, 0.7669], ["Si", 0.7177, 0.676, 0.595], ["N", 0.2347, 0.132, 0.8243], ["O", 0.6608, 0.367, 0.6577], ["O", 0.3466, 0.8256, 0.7912], ["O", 0.7319, 0.2833, 0.3713], ["Si", 0.9039, 0.9974, 0.1771], ["O", 0.3731, 0.1489, 0.1656], ["O", 0.1649, 0.9072, 0.4167], ["Zr", 0.274, 0.2891, 0.1241], ["Zr", 0.5738, 0.6111, 0.3853], ["O", 0.5134, 0.427, 0.4309]]}, "structure_after_r2scan": {"lattice_angstrom": [[11.203, -0.063, -0.396], [-0.063, 11.369, 0.016], [-0.396, 0.016, 11.413]], "sites_fractional": [["Si", 0.1346, 0.8836, 0.0857], ["O", 0.7562, 0.5807, 0.4918], ["O", 0.4887, 0.3457, 0.8079], ["Si", 0.1616, 0.6132, 0.022], ["O", 0.4665, 0.8923, 0.2706], ["O", 0.1476, 0.1909, 0.0384], ["O", 0.6603, 0.1498, 0.6084], ["Zr", 0.7572, 0.2919, 0.5515], ["O", 0.6464, 0.9509, 0.4438], ["O", 0.5759, 0.1569, 0.9361], ["O", 0.4486, 0.732, 0.0728], ["O", 0.239, 0.3364, 0.2915], ["O", 0.0424, 0.5367, 0.9932], ["O", 0.0318, 0.9208, 0.176], ["Zr", 0.4399, 0.7376, 0.6405], ["Si", 0.923, 0.8665, 0.637], ["Zr", 0.4567, 0.7911, 0.9152], ["O", 0.7598, 0.1109, 0.8294], ["Si", 0.4258, 0.4376, 0.5335], ["Zr", 0.7734, 0.5926, 0.1927], ["O", 0.0426, 0.6801, 0.4996], ["Si", 0.8861, 0.1085, 0.7617], ["Zr", 0.0118, 0.8097, 0.3563], ["O", 0.5144, 0.1735, 0.4], ["O", 0.6973, 0.3754, 0.8939], ["O", 0.9135, 0.4098, 0.5586], ["O", 0.3566, 0.2929, 0.9646], ["Zr", 0.6816, 0.0115, 0.9662], ["N", 0.165, 0.7139, 0.3013], ["O", 0.029, 0.8045, 0.7199], ["O", 0.607, 0.9906, 0.1284], ["O", 0.9633, 0.4087, 0.7921], ["Zr", 0.5323, 0.0403, 0.5253], ["Zr", 0.8877, 0.451, 0.9439], ["O", 0.3982, 0.9626, 0.9464], ["Zr", 0.3386, 0.0054, 0.7641], ["O", 0.9903, 0.1227, 0.8654], ["N", 0.2571, 0.5334, 0.12], ["O", 0.8395, 0.9947, 0.0528], ["Zr", 0.2275, 0.55, 0.3025], ["Si", 0.3016, 0.5879, 0.8014], ["O", 0.3208, 0.7667, 0.5082], ["Si", 0.986, 0.3402, 0.673], ["Zr", 0.446, 0.5647, 0.1268], ["Zr", 0.1988, 0.3273, 0.4691], ["Zr", 0.4197, 0.9952, 0.1249], ["O", 0.5908, 0.7129, 0.5402], ["Zr", 0.8312, 0.2843, 0.213], ["N", 0.8958, 0.2174, 0.6617], ["O", 0.3065, 0.4901, 0.4637], ["Zr", 0.5365, 0.323, 0.0044], ["Zr", 0.3094, 0.827, 0.3373], ["Zr", 0.3116, 0.2871, 0.7757], ["Zr", 0.9403, 0.5427, 0.4333], ["O", 0.272, 0.4511, 0.8052], ["O", 0.2139, 0.968, 0.6137], ["O", 0.7942, 0.5771, 0.0268], ["O", 0.1246, 0.3266, 0.6383], ["O", 0.6584, 0.2678, 0.1502], ["O", 0.4903, 0.9111, 0.6511], ["O", 0.8601, 0.4541, 0.2801], ["O", 0.7078, 0.6095, 0.7261], ["O", 0.4468, 0.3749, 0.1618], ["N", 0.6628, 0.7194, 0.2723], ["O", 0.618, 0.5015, 0.242], ["O", 0.2606, 0.9085, 0.1624], ["O", 0.2413, 0.6486, 0.9111], ["O", 0.8108, 0.7783, 0.6126], ["Zr", 0.5873, 0.5021, 0.7961], ["O", 0.1191, 0.7468, 0.0558], ["O", 0.9188, 0.1311, 0.2314], ["O", 0.6185, 0.8612, 0.9035], ["O", 0.3612, 0.3197, 0.5839], ["O", 0.1286, 0.9681, 0.9723], ["O", 0.9062, 0.672, 0.3009], ["O", 0.8459, 0.915, 0.2768], ["O", 0.4813, 0.5302, 0.6271], ["O", 0.1778, 0.1531, 0.4646], ["O", 0.5315, 0.5035, 0.9872], ["O", 0.9823, 0.8929, 0.5137], ["O", 0.3606, 0.0004, 0.4472], ["O", 0.2463, 0.635, 0.6742], ["O", 0.4081, 0.6322, 0.3047], ["Si", 0.1247, 0.1058, 0.9241], ["Zr", 0.1598, 0.7797, 0.6185], ["O", 0.4462, 0.1379, 0.7135], ["O", 0.0869, 0.4577, 0.3957], ["O", 0.8965, 0.3319, 0.0658], ["N", 0.4495, 0.6397, 0.8091], ["Zr", 0.6555, 0.8947, 0.2835], ["O", 0.8798, 0.9812, 0.7007], ["Zr", 0.5576, 0.2988, 0.3007], ["Si", 0.2243, 0.0221, 0.4814], ["Zr", 0.6159, 0.2218, 0.7664], ["Si", 0.7225, 0.6683, 0.5996], ["N", 0.2261, 0.1299, 0.822], ["O", 0.6601, 0.3695, 0.6661], ["O", 0.3213, 0.8262, 0.765], ["O", 0.735, 0.2823, 0.3737], ["Si", 0.9078, 0.999, 0.1807], ["O", 0.3867, 0.1547, 0.1691], ["O", 0.1608, 0.9264, 0.3895], ["Zr", 0.2737, 0.2905, 0.1238], ["Zr", 0.5822, 0.6106, 0.3805], ["O", 0.524, 0.4223, 0.434]]}, "run_times": ["r²SCAN and HSE06 on the channel's crystal in our DFT code (4 atoms): 11 s on 16 vCPUs (Intel Xeon).", "melt, quench and vibrations of the glass with PET-MAD, 6 runs (105 atoms): 953 to 1,936 s each on 4 vCPUs (AMD EPYC, Intel Xeon).", "r²SCAN relaxation of the glass in our DFT code, 6 runs (105 atoms): 197 to 907 s each on 16 vCPUs (AMD EPYC, Intel Xeon).", "levels of the glass in our DFT code, once with HSE06 and twice with dielectric-dependent PBE0, 6 runs (105 atoms): 199 to 550 s each on 16 vCPUs (AMD EPYC, Intel Xeon).", "melt and quench of the insulator on the channel with PET-MAD, 10 runs (284 atoms): 659 to 1,683 s each on 16 vCPUs (AMD EPYC, Intel Xeon).", "r²SCAN relaxation of the stack in our DFT code, 10 runs (374 atoms): 329 to 1,297 s each on 16 vCPUs (Intel Xeon)."]}